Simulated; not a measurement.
{"formula": "K2NiP2O6", "space_group": "R-3m", "property": "electric field gradients and quadrupole couplings", "method": {"name": "r²SCAN+U (U = 2.4 eV on Ni)", "program": "our DFT code", "known_error": "In our tests on 74 crystals, none a known magnet or with a U, 83 quadrupole couplings lay typically 10% from the measured ones, but small ones can be far off, and in four salts with nearly degenerate d orbitals Fe's Mössbauer splittings were mostly 1.6 to 3 times too large."}, "notes": ["The gradients are for atoms at rest. Vzz is the tensor's principal value of largest size. A coupling is the size of eQVzz/h, for the isotope's tabulated quadrupole moment Q (Stone, IAEA, INDC(NDS)-0833, 2021).", "The gradient at Ni is less sure than the known error says. In our repeats of gradients over 0.3 × 10²¹ V/m² that passed our other checks, our DFT code's and VASP's sizes differed by over a quarter at 17 of 48 sites of Ni and 12 of 44 of Ir, against 4% of all others.", "The gradients are those of the magnetic state, whose order, uneven filling of the orbitals or slight distortion can give a site a gradient or an asymmetry that the structure's symmetry forbids. Where it makes a site's atoms differ, the largest is given. An NQR line leaves out the hyperfine field of that order, which would split it.", "The remaining notes are on the crystal's structure and ground state.", "In our tests on oxides of divalent Mn or Ni, the gap in r²SCAN with a U was mostly too narrow, by up to 1.8 eV.", "r²SCAN+U can choose the wrong magnetic order, or give one to a crystal that really has none."], "caution": "The crystal's structure or ground state is in some doubt; see the notes after the results.", "values": {"sites": {"K": {"Vzz_1e21_V_per_m2": 1.89, "asymmetry": 0.0, "Vzz_axis": "along c", "isotope": "39K", "quadrupole_coupling_size_MHz": 2.76, "highest_NQR_line_MHz": 1.38}, "Ni": {"Vzz_1e21_V_per_m2": 0.059, "asymmetry": 0.0, "isotope": "61Ni", "quadrupole_coupling_size_MHz": 0.233, "highest_NQR_line_MHz": 0.116}, "P": {"Vzz_1e21_V_per_m2": -1.03, "asymmetry": 0.0}, "O": {"Vzz_1e21_V_per_m2": 9.13, "asymmetry": 0.26, "isotope": "17O", "quadrupole_coupling_size_MHz": 5.65, "highest_NQR_line_MHz": 1.67}}}, "structure": {"cell": {"a": 5.504, "c": 16.221}, "sites": [["K", "6c", 0, 0, 0.2249], ["Ni", "3a", 0, 0, 0], ["P", "6c", 0, 0, 0.4329], ["O", "18h", 0.155, 0.845, 0.5916]], "relaxed_in": "r²SCAN+U (U = 2.4 eV on Ni)", "starting_structure": "a calculated one from the Alexandria database"}, "ground_state": {"method": "r²SCAN+U", "program": "our DFT code", "energy_above_hull_meV_per_atom": 86, "magnetic_order": "antiferromagnetic"}, "notes_on_the_results": {"notes": ["The remaining notes are on the crystal's structure and ground state.", "The lowest calculated mixture of competing phases rests on the fitted energy of Ni, with which that metal's compounds are usually off by 0.1 eV for each of its atoms, and seldom by over 0.3. Alloys and other metal-rich compounds of Ni are left out in r²SCAN+U, and one of them might lower the mixture."]}, "run_times": {"this_property": ["Our DFT code, r²SCAN+U single point with electric field gradients (22 atoms, 200 k-points, spin-polarised): 10 s on 16 vCPUs (AMD EPYC)."]}}